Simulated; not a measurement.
{"material": "amorphous Hf₇₄Ge₂₆ oxide", "nominal_atomic_percent": {"Ge": 8.67, "Hf": 24.67, "O": 66.67}, "how_its_cells_were_made": "The learned potential PET-MAD-S 1.6 cooled 6 melts of about 102 atoms (starting temperature 4100 to 4500 K) at 91 to 99 K/ps, with its pressure corrected to DFT's, to 45% of their starting temperature, and then to 300 K in a few ps. VASP, in r²SCAN+rVV10 without spin, then relaxed each glass's atoms and volume at 0 K. Springs kept the hot anions from pairing. So fast a quench leaves more disorder than a real glass has, and the composition may really crystallise or unmix.", "cell": "Number 6 of 6. One cell's values scatter about the glass's.", "atoms_in_the_cell": {"Ge": 9, "Hf": 25, "O": 68}, "structure": {"method": "A learned potential's quench, last relaxed in r²SCAN+rVV10 by our DFT code.", "cubic_cell_side_angstrom": 10.82, "positions_angstrom": {"Ge": [[1.7, 4.33, 0.02], [6.85, 7.24, 0.64], [0.72, 2.78, 3.48], [6.06, 5.66, 5.98], [10.32, 8.97, 6.07], [7.54, 3.18, 1.23], [0.66, 5.54, 2.33], [7.28, 0.23, 7.29], [1.0, 6.89, 8.0]], "Hf": [[10.39, 4.29, 7.69], [4.61, 2.03, 6.54], [4.68, 2.31, 0.64], [8.54, 9.86, 0.32], [8.54, 4.38, 4.07], [1.4, 1.16, 6.32], [2.01, 7.98, 3.56], [4.28, 6.62, 9.44], [10.3, 7.28, 0.04], [8.9, 7.79, 3.31], [2.68, 5.17, 5.3], [7.24, 0.51, 3.49], [5.37, 9.89, 9.34], [5.73, 8.42, 3.63], [4.25, 8.06, 6.51], [1.73, 1.71, 9.28], [3.74, 5.94, 1.77], [9.19, 1.94, 9.7], [2.31, 9.3, 9.01], [9.28, 1.73, 5.81], [3.88, 0.2, 3.67], [6.76, 4.27, 8.77], [5.0, 3.42, 3.57], [7.86, 7.61, 8.26], [1.04, 0.0, 1.23]], "O": [[1.06, 7.8, 9.68], [2.86, 2.19, 7.6], [7.72, 0.32, 5.59], [9.08, 2.66, 0.72], [10.66, 8.56, 4.36], [5.99, 7.37, 5.4], [0.11, 2.31, 7.44], [5.15, 6.69, 0.48], [1.51, 0.08, 8.04], [4.82, 4.15, 1.62], [3.96, 7.73, 2.86], [8.49, 1.4, 7.72], [7.18, 9.54, 8.12], [1.88, 6.97, 1.81], [6.63, 8.96, 10.78], [3.9, 8.72, 10.11], [8.91, 8.14, 6.63], [2.73, 7.39, 5.34], [2.85, 2.81, 10.65], [7.5, 6.31, 10.03], [6.09, 3.19, 7.29], [0.85, 3.64, 9.39], [10.61, 9.32, 0.84], [8.52, 7.91, 1.16], [4.96, 4.86, 9.11], [1.7, 3.41, 4.78], [5.63, 0.61, 7.67], [8.5, 0.03, 2.03], [8.84, 3.8, 8.86], [10.23, 6.2, 8.58], [2.83, 7.28, 8.08], [8.33, 2.26, 4.09], [9.15, 8.45, 9.59], [4.39, 5.81, 6.52], [8.67, 6.29, 4.46], [3.06, 0.8, 5.38], [2.18, 10.01, 2.82], [10.41, 4.12, 3.07], [7.27, 5.74, 7.28], [7.62, 9.24, 3.9], [3.86, 1.86, 2.48], [10.26, 6.83, 2.18], [1.24, 5.41, 6.97], [3.87, 9.64, 7.75], [3.93, 5.23, 3.67], [4.06, 3.54, 5.38], [2.86, 5.63, 10.57], [5.44, 1.51, 4.59], [1.27, 6.0, 3.99], [2.27, 10.81, 10.51], [0.1, 1.55, 4.63], [9.38, 3.82, 5.96], [0.94, 1.76, 2.11], [0.82, 8.43, 7.11], [6.51, 4.51, 4.72], [4.44, 9.41, 4.96], [0.02, 1.05, 10.29], [4.92, 0.68, 10.38], [5.63, 7.66, 8.25], [0.2, 5.33, 0.45], [7.69, 4.55, 2.25], [1.99, 4.34, 1.86], [10.43, 10.7, 6.24], [6.43, 2.1, 2.14], [5.55, 10.3, 2.77], [6.55, 3.16, 10.55], [7.89, 0.52, 10.04], [6.72, 7.11, 2.46]]}}, "density": {"method": "The volume that VASP's r²SCAN+rVV10 gave after the learned potential's quench.", "known_error": "It was 4% from the measured density (root mean square) in 45 oxide glasses and dense films.", "g_per_cm3": 8.13}, "thermal_conductivity": {"method": "Calculated by the harmonic theory of Allen and Feldman, in r²SCAN+rVV10 without spin, by our plane-wave PAW DFT code. That relaxed the cell's atoms again at its volume, to 0.003 eV/Å, and found its force constants by perturbation theory, at 500 eV and Γ. They were interpolated to 4×4×4 wavevectors, with the long-ranged forces of the Born charges. A mode's diffusivity sums its couplings to the others by the heat flux, and we gave that sum's delta function a Gaussian's standard deviation of 1.1 meV, which is four spacings of the lower half of the modes. The modes have Bose–Einstein statistics, and the structure is frozen at every temperature. Anharmonicity, the long free paths of sound waves, any electrons' heat and a film's interfaces are left out.", "known_error": "It usually reads low, and it failed its check on films. For about 55 bulk oxide glasses at room temperature, it gave a median 0.8 of the measured value, and 0.65 to 1.1 for eight in ten. About a quarter of those were measured as diffusivities, which we multiplied by our own heat capacities. For 19 oxide and nitride films the median was 0.8 too, but that range was 0.5 to 1.6, and it predicted the changes between one laboratory's films no better than assuming none. In–Zn and In–Ga–Zn oxides read 0.45 to 0.75, and no oxide of Hf or Zr could be checked. Other temperatures are nearly unchecked, and the cold values can be much lower still, as Si₃N₄'s was at 100 K.", "at_300_k_w_per_m_k": 0.755, "along_x_y_and_z_at_300_k_w_per_m_k": [0.703, 0.783, 0.78], "by_temperature_w_per_m_k": {"100 K": 0.374, "150 K": 0.51, "200 K": 0.617, "250 K": 0.696, "300 K": 0.755, "400 K": 0.831, "500 K": 0.875, "600 K": 0.901}}, "dielectric_response": {"method": "Perturbation theory in r²SCAN+rVV10 by our DFT code, on a shifted 2×2×2 mesh, with the ions' part from the harmonic modes at Γ. One soft mode can dominate that part in a cell.", "known_error": "These weren't themselves checked against measurements. In 356 oxide cells both constants were a median 2% above those of a method in VASP, whose static constant erred by about 25% against measured oxides. That one was 1.6 to 1.8 times too high for five of nine films with much La or Zr, and only 0.4 to 0.6 of the four highest measured constants, those of Nb₂O₅, SrTa₂O₆, LaLuO₃ and a bismuth borate.", "electronic_dielectric_constant": 4.06, "static_dielectric_constant": 16.3, "mean_born_charges_e": {"Ge": 3.74, "Hf": 4.98, "O": -2.32}}, "run_times": ["r²SCAN+rVV10 relaxation, perturbation theory with a field and Allen–Feldman sums in our DFT code (102 atoms): 842 s on 16 vCPUs (AMD EPYC)."]}